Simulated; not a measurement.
{"formula": "NaLi2TaO4", "space_group": "I-42m", "property": "band gap", "method": {"name": "HSE06, without phonons or spin–orbit coupling, but for the values that name the coupling", "program": "dft"}, "notes": ["HSE06's band edges were sought on its k-mesh, at points where the ground state's bands lie at or near their edges, and where its own levels pointed to a narrower gap. So a place that symmetry doesn't fix is usually taken from those bands, and is only rough.", "The change that spin–orbit coupling makes to the gap is from HSE06 made self-consistent with it.", "Coordinates of k are in the reciprocal axes of the conventional cell."], "structure": {"cell": {"a": 5.167, "c": 7.121}, "sites": [["Na", "2a", 0, 0, 0], ["Li", "4d", 0, 0.5, 0.25], ["Ta", "2b", 0, 0, 0.5], ["O", "8i", 0.2114, 0.2114, 0.3552]], "relaxed_in": "r²SCAN", "starting_structure": "a calculated one from the Alexandria database"}, "values": {"band_gap_eV": 6.52, "gap_type": "indirect", "valence_top_at": "zone-boundary point k = (0, 0, 1)", "conduction_bottom_at": "Γ", "least_direct_gap_eV": 7.26, "least_direct_gap_at": "near k = (0, 0, 0.5)", "band_gap_with_spin_orbit_eV": 6.49, "least_direct_gap_with_spin_orbit_eV": 7.23}, "ground_state": {"method": "r²SCAN", "program": "dft", "energy_above_hull_meV_per_atom": 69, "band_gap_eV": 5.55, "band_gap_with_spin_orbit_eV": 5.52, "magnetic_order": "none"}, "notes_on_the_results": {"on_the_method": {"known_error": "In our tests on 35 oxides of early transition metals to which it gave over 4 eV, HSE06's gap was always wider than the measured one, mostly an edge of absorption, by 1.0 eV on average."}}, "run_times": {"this_property": ["HSE06 single point with band energies, 2 runs (8 atoms, 75 k-points): 7 s (bands at 2 k-points) and 12 s (bands at 6 k-points) on 16 vCPUs (Intel Xeon).", "HSE06+SOC single point with band energies (8 atoms, 75 k-points, bands at 2 k-points): 45 s on 16 vCPUs (Intel Xeon).", "Together these used 17 vCPU-minutes."]}}